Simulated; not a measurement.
{"material": "amorphous Al₆₃Si₃₇ oxide", "family": "silicate glasses and oxynitrides", "design": {"base": "Al", "second": "Si", "second_percent": 37, "third": null, "third_percent": 0, "fourth": null, "fourth_percent": 0, "nitrogen": 0}, "nominal_atomic_percent": {"Al": 23.46, "O": 62.76, "Si": 13.78}, "method": "One cell of this glass, which learned potentials quenched from the melt and DFT then relaxed. One cell's values scatter about the glass's. Springs kept the hot anions from pairing. So fast a quench leaves more disorder than a real glass has, and the composition may really crystallise or unmix. VASP then calculated the cells in r²SCAN+rVV10 at one k-point, without spin. A cell counts as relaxed if no force is over 0.15 eV/Å. A learned potential proposes how the ions follow a strain or a field, and directions in which it slides are pinned. That can leave one cell's modulus a fifth too high. The moduli are Voigt's averages, an upper bound. Neighbours are counted within 1.32 times the cation's usual distance to its three nearest anions, and their means are over the cations. The mean bond length averages each kind of bond's median. The formation energy is from the elements' crystals and molecules, whose runs had their own cutoff and k-meshes, with no correction. The electrons' responses are plain r²SCAN's. The spectrum is of independent electrons on a finer mesh, with the empty bands raised by HSE06's shift. Tauc's line is fitted where α is 30,000 to 200,000 per cm, and no gap is given where it ends well below the cells' lowest transitions. The index is at 633 nm, from ε∞ in a finite field, with that spectrum's dispersion.", "check_against_measurements": {"summary": "Against measurements on dense films and bulk glasses of oxides and oxynitrides, this method's mean error, and its root-mean-square error in a change, were: density 1% low and 5% (45 cases); Young's modulus 18% low and 21% (29 cases); index 1% high and 3% (34 cases); dielectric constant κ 3% low and 37% (76 cases); Tauc gap 13% low and 23% (31 cases, and 1 with no value). Over amorphous materials of all sorts, they were 1% high and 2% for 50 bond lengths, and 1% high and 13% for 53 coordination numbers. No formation energy or thermal conductivity was compared.", "properties": {"density": {"bar": "met", "least_change_taken_as_resolved": "12%"}, "Young's modulus": {"bar": "missed, with an error in a change of 21% (23% among films), against a bar of 11% and 64% for predicting no change", "least_change_taken_as_resolved": "26%"}, "refractive index": {"bar": "missed, with an error in a change of 4.1% among films, against a bar of 3.5% and 19% for predicting no change", "least_change_taken_as_resolved": "7%"}, "dielectric constant κ": {"bar": "missed, with an error in a change of 37% (45% among films), against a bar of 15% and 90% for predicting no change", "least_change_taken_as_resolved": "45%"}, "Tauc gap": {"bar": "missed, with an error in a change of 23%, against a bar of 9% and 39% for predicting no change", "least_change_taken_as_resolved": "26%"}, "mean bond length": {"bar": "missed, with an error in a change of 2.7% among films, against a bar of 2% and 22% for predicting no change", "least_change_taken_as_resolved": "4%"}, "mean coordination number": {"bar": "missed, with an error in a change of 13% (15% among films), against a bar of 10% and 69% for predicting no change", "least_change_taken_as_resolved": "17%"}}}, "atoms_in_the_cell": {"Al": 24, "O": 64, "Si": 14}, "density_g_per_cm3": 2.856, "youngs_modulus_gpa": 129.154, "mean_coordination": 4.368, "mean_bond_length_angstrom": 1.735, "formation_energy_ev_per_atom": -3.105, "static_dielectric_constant": 6.43, "refractive_index": 1.607, "tauc_gap_ev": 6.14, "bulk_modulus_gpa": 73.605, "shear_modulus_gpa": 53.478, "electronic_dielectric_constant": 2.55, "hse06_gap_between_levels_at_gamma_ev": 5.796, "failures": [], "structure_from_the_learned_potential": {"cubic_cell_side_angstrom": 10.646, "positions_angstrom": {"Al": [[3.387, 1.434, 0.25], [0.063, 7.686, 5.106], [9.725, 3.906, 1.401], [3.509, 3.689, 5.302], [9.562, 9.475, 2.899], [7.095, 2.11, 1.474], [4.665, 5.291, 8.077], [9.384, 4.692, 5.097], [1.653, 1.091, 5.523], [6.678, 3.5, 4.237], [4.076, 4.657, 0.082], [0.607, 0.648, 0.551], [8.332, 6.276, 3.202], [4.543, 3.688, 2.573], [9.743, 6.946, 1.104], [7.851, 3.981, 7.828], [7.756, 6.514, 9.612], [1.665, 9.504, 9.531], [6.268, 10.508, 0.08], [3.036, 2.648, 7.828], [1.464, 10.128, 3.355], [2.797, 7.178, 8.826], [2.73, 9.036, 6.418], [5.788, 7.753, 4.3]], "O": [[6.65, 1.411, 4.523], [9.021, 7.873, 2.392], [5.657, 0.878, 6.821], [4.757, 5.339, 1.615], [2.374, 4.548, 0.245], [4.723, 8.035, 1.524], [2.849, 2.177, 6.1], [0.054, 9.61, 10.299], [4.177, 2.916, 0.946], [0.077, 10.495, 2.045], [7.102, 7.06, 5.297], [6.257, 3.187, 2.525], [8.102, 4.909, 9.261], [8.636, 5.255, 6.632], [1.805, 7.585, 5.661], [5.297, 4.102, 9.527], [5.926, 9.993, 9.041], [9.084, 7.602, 10.212], [8.985, 9.636, 8.437], [1.33, 6.243, 9.054], [10.348, 1.671, 10.128], [9.553, 8.328, 6.238], [2.967, 3.193, 3.387], [2.823, 8.449, 10.391], [1.266, 1.325, 3.82], [9.578, 2.988, 7.986], [8.004, 4.669, 3.993], [9.916, 6.245, 4.41], [4.369, 9.276, 6.932], [2.263, 10.152, 5.162], [0.391, 1.039, 6.696], [7.975, 9.905, 0.23], [2.094, 0.422, 10.089], [3.987, 3.957, 7.168], [10.039, 3.136, 5.446], [0.397, 3.601, 2.523], [7.025, 9.428, 6.669], [10.564, 4.239, 10.322], [4.133, 1.882, 9.094], [7.771, 7.373, 7.911], [8.354, 10.253, 3.788], [6.246, 5.442, 7.348], [7.121, 3.258, 5.986], [4.993, 4.028, 4.397], [4.223, 7.151, 4.736], [8.449, 1.131, 6.497], [6.851, 2.551, 8.219], [6.54, 6.821, 2.872], [2.008, 8.743, 8.025], [0.26, 8.952, 3.936], [3.567, 6.593, 7.213], [4.056, 6.122, 9.546], [6.56, 6.774, 0.169], [2.647, 9.532, 2.237], [2.474, 5.092, 5.22], [1.891, 1.725, 1.388], [1.518, 2.984, 8.582], [8.936, 5.485, 1.656], [6.589, 0.484, 2.036], [5.838, 9.454, 3.987], [8.695, 2.579, 1.407], [0.708, 6.469, 0.929], [4.432, 10.498, 0.587], [6.335, 1.694, 10.539]], "Si": [[5.664, 6.719, 1.475], [5.674, 2.54, 9.301], [6.933, 1.651, 6.206], [9.128, 9.273, 9.989], [9.798, 2.03, 6.593], [1.591, 2.576, 2.757], [0.066, 2.929, 9.25], [3.06, 6.496, 5.631], [5.685, 10.01, 7.454], [3.617, 9.109, 1.054], [8.406, 8.814, 7.201], [6.826, 0.003, 3.59], [7.386, 6.314, 6.664], [1.162, 5.444, 10.426]]}}, "structure_relaxed_by_dft": {"cubic_cell_side_angstrom": 10.628, "positions_angstrom": {"Al": [[3.379, 1.431, 0.25], [0.069, 7.674, 5.099], [9.705, 3.904, 1.401], [3.514, 3.672, 5.296], [9.538, 9.478, 2.905], [7.084, 2.109, 1.467], [4.665, 5.284, 8.063], [9.389, 4.681, 5.081], [1.647, 1.083, 5.512], [6.679, 3.484, 4.235], [4.071, 4.641, 0.079], [0.602, 0.649, 0.548], [8.317, 6.273, 3.205], [4.545, 3.687, 2.571], [9.734, 6.949, 1.113], [7.833, 3.975, 7.791], [7.753, 6.49, 9.593], [1.655, 9.484, 9.513], [6.256, 10.487, 0.088], [3.025, 2.648, 7.817], [1.455, 10.116, 3.349], [2.794, 7.163, 8.803], [2.724, 9.013, 6.402], [5.781, 7.747, 4.29]], "O": [[6.631, 1.433, 4.537], [9.004, 7.873, 2.396], [5.619, 0.874, 6.811], [4.75, 5.331, 1.611], [2.369, 4.536, 0.247], [4.715, 8.021, 1.523], [2.839, 2.171, 6.092], [0.055, 9.588, 10.293], [4.175, 2.909, 0.941], [0.068, 10.49, 2.044], [7.098, 7.06, 5.28], [6.258, 3.193, 2.517], [8.087, 4.882, 9.241], [8.634, 5.249, 6.611], [1.802, 7.564, 5.648], [5.292, 4.088, 9.502], [5.911, 9.97, 9.035], [9.066, 7.589, 10.2], [8.962, 9.636, 8.432], [1.328, 6.222, 9.021], [10.321, 1.658, 10.097], [9.549, 8.314, 6.237], [2.969, 3.19, 3.376], [2.819, 8.43, 10.368], [1.263, 1.327, 3.811], [9.556, 2.983, 7.963], [8.001, 4.657, 3.984], [9.905, 6.24, 4.397], [4.362, 9.237, 6.921], [2.266, 10.131, 5.146], [0.39, 1.016, 6.69], [7.956, 9.891, 0.248], [2.091, 0.419, 10.067], [3.993, 3.944, 7.156], [10.035, 3.119, 5.429], [0.395, 3.612, 2.522], [7.012, 9.415, 6.659], [10.539, 4.234, 10.31], [4.118, 1.872, 9.075], [7.763, 7.363, 7.904], [8.334, 10.256, 3.801], [6.243, 5.433, 7.331], [7.127, 3.275, 5.991], [4.994, 4.017, 4.397], [4.221, 7.124, 4.716], [8.428, 1.122, 6.491], [6.834, 2.523, 8.178], [6.536, 6.817, 2.866], [2.008, 8.726, 8.008], [0.251, 8.951, 3.941], [3.565, 6.573, 7.194], [4.047, 6.106, 9.531], [6.55, 6.758, 0.159], [2.632, 9.519, 2.23], [2.462, 5.062, 5.217], [1.887, 1.727, 1.38], [1.508, 2.99, 8.563], [8.925, 5.485, 1.653], [6.565, 0.495, 2.044], [5.816, 9.45, 3.992], [8.689, 2.566, 1.398], [0.717, 6.476, 0.923], [4.424, 10.483, 0.589], [6.334, 1.686, 10.514]], "Si": [[5.658, 6.707, 1.47], [5.663, 2.523, 9.277], [6.91, 1.669, 6.242], [9.109, 9.259, 9.981], [9.781, 2.014, 6.578], [1.587, 2.579, 2.751], [0.052, 2.927, 9.23], [3.055, 6.47, 5.612], [5.67, 9.987, 7.445], [3.607, 9.093, 1.051], [8.398, 8.806, 7.194], [6.803, 0.023, 3.603], [7.385, 6.309, 6.647], [1.159, 5.436, 10.405]]}}, "run_times": ["melt and quench on the learned potential PET-MAD-S 1.6 (with VASP's single points, to correct its pressure), 6 runs (102 atoms): 2,758 to 7,194 s each on 4 vCPUs (AMD EPYC, Intel Xeon).", "r²SCAN+rVV10 relaxation in VASP, 6 runs (102 atoms): 183 to 449 s each on 16 vCPUs (AMD EPYC, Intel Xeon).", "r²SCAN response to a field in VASP, 4 runs (102 atoms): 922 to 1,826 s each on 16 vCPUs (AMD EPYC).", "r²SCAN+rVV10 force constants in VASP, 4 runs (102 atoms): 426 to 486 s each on 16 vCPUs (AMD EPYC, Intel Xeon).", "r²SCAN+rVV10 elastic constants in VASP, 6 runs (102 atoms): 752 to 1,011 s each on 16 vCPUs (AMD EPYC).", "HSE06 levels in VASP, 4 runs (102 atoms): 116 to 125 s each on 16 vCPUs (AMD EPYC).", "r²SCAN optical spectrum in VASP, 4 runs (102 atoms): 314 to 510 s each on 16 vCPUs (AMD EPYC, Intel Xeon)."]}